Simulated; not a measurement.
{"fragment": "Ni(CH2CHCH)Cp", "formula": "NiC8H9", "abbreviations": {"Cp": "cyclopentadienyl, C5H5"}, "face": "Ni(111)", "about": "Part of a network of reactions for the thermal atomic layer deposition of Ni on itself. The slab was cut from the crystal at rev-vdW-DF2's lattice (a = 3.497 Å), and is 6.1 Å thick, with its lowest 50% of atoms held. It's a magnet in rev-vdW-DF2, with up to 0.7 μB on an atom, and the learned potentials that proposed its structures take no spin. In rev-vdW-DF2's tests of this slab with Cl, CO and an adatom, a finer k-mesh than the energies' moved an energy of adsorption by up to 0.01 eV (0.8%), a wider cell (where the site was the same) by 0.007 eV (0.4%), and more held layers by 0.01 eV (0.6%), where the percentages are of those energies' mean size. r²SCAN+rVV10 makes the clean slab a stronger magnet than rev-vdW-DF2 does (0.81 μB an atom against 0.65), and can stand apart on it: counted from CH₄ and H₂, it puts a C atom 0.48 eV higher, against at most 0.13 on the pure metals without spin.", "method": "Plane-wave PAW DFT. rev-vdW-DF2 made the structures and vibrations, from starts that learned potentials proposed, and r²SCAN+rVV10, optB88-vdW and RPBE are single points on those structures. optB88-vdW is close kin to rev-vdW-DF2, so their agreement shows little, and RPBE has no dispersion, so it binds large fragments too weakly. A star marks what is adsorbed. Each fragment is alone in its cell on a clean face, where a film that grows is crowded and rough. Energies are electronic, with no zero-point energy unless they say so. The slab is Ni64, with its lowest 32 atoms held, in a cell of 0.85 nm² by 25 Å, with a dipole correction. Its k-mesh is 2×2 shifted for structures and 3×3 shifted for energies, which are extrapolated from a Gaussian smearing of 0.2 eV. Each energy had a search for lower electronic states. rev-vdW-DF2's also tested for a magnet, and the other methods have spin only where it found one. Free molecules and solids were relaxed in rev-vdW-DF2 too, in cells and meshes of their own, and each method has one cutoff for them and the slab. Atoms count as bonded within 1.22 times the sum of their covalent radii plus 0.1 Å, and hollows of different stacking aren't told apart. Wavenumbers are with the slab held still, so by the reduced mass the stretch of a bond to one of its atoms is too low, by up to about half where that atom is much the lighter.", "search": "The learned potential PET-MAD relaxed 112 starts, which were made by docking it at random sites. It then tried 96 changes to the lowest. Another learned potential relaxed 144 more starts. DFT relaxed 5 of the proposed structures.", "known_errors": ["Against 9 binding energies of H, O and small molecules on Ru, Rh and Ir, derived from measurements, the mean absolute error was 0.33 eV (29% of the mean size) in rev-vdW-DF2, 0.49 (43%) in r²SCAN+rVV10, 0.33 (29%) in optB88-vdW and 0.29 (25%) in RPBE. In rev-vdW-DF2, all of them were too strong. RPBE's error is mostly that of NH₃ and two alkanes, which it binds too weakly or not at all. In rev-vdW-DF2, 7 differences between them of over 0.2 eV (0.61 on average) were 25% off, and 100% had the right sign. So rev-vdW-DF2 missed our pass mark (0.2 eV and 25%, with differences under 50% off and 85% right in sign). Trends between faces are barely tested. No measured case had a halogen, a precursor or a large ligand, or was on Mo or a compound.", "In all 26 whole reactions that were checked against tabulated enthalpies (of metal halides, carbonyls and RuO₄), all four methods put the way from the gaseous precursor to the film too far uphill, by a mean 1.6 to 1.9 eV a molecule (47% to 57% of the mean size). Their spread doesn't show this error, and how it's shared among the steps is unknown.", "A random 75 early fragments were searched again, about three times as hard and from another seed. In rev-vdW-DF2 that found a state over 0.1 eV lower (3% of a mean formation energy) in 6 of them, by at most 0.8 eV. The larger ones among them had had about 50 to 65 starts on PET-MAD, where later ones have 112."], "first_starts_that_became_something_else_on_PET-MAD": {"Ni(CHCHCH)(Cp)* + H*": 26, "Ni(CH2CCH)(Cp)* + H*": 2, "Ni(cyclo[CCHCHCHCH])(CH2CHCH)* + H*": 2, "Ni(CH2CHC)(Cp)* + H*": 2, "others": 1}, "formation_energy_eV": {"reaction": "Ni(solid) + 8 CH4(g) → Ni(CH2CHCH)(Cp)* + 11.5 H2(g)", "rev-vdW-DF2": 7.66, "r²SCAN+rVV10": 8.47, "optB88-vdW": 7.72, "RPBE": 10.36, "range": "2.70 eV, 32% of their mean size (0.81 eV without RPBE)", "signs": "agree"}, "in_rev-vdW-DF2": {"bonded": "Ni to 3 Ni; C to 2 Ni (×2); C to 1 Ni", "bonds_to_the_slab_Å": {"Ni1–Ni(s)": [2.36, 2.47, 2.5], "C12–Ni(s)": [1.99, 2.05], "C14–Ni(s)": [1.99], "C16–Ni(s)": [2.13, 2.18]}, "own_bonds_Å": {"Ni1–C2": 2.12, "Ni1–C4": 2.11, "C2–C4": 1.43, "Ni1–C6": 2.11, "C4–C6": 1.43, "Ni1–C8": 2.15, "C6–C8": 1.43, "Ni1–C10": 2.15, "C2–C10": 1.44, "C8–C10": 1.42, "Ni1–C12": 1.98, "C12–C14": 1.46, "C14–C16": 1.44}, "bader_charge_e": -0.39, "bader_charges_e": {"Ni1": 0.41, "C2": -0.11, "C4": -0.1, "C6": -0.1, "C8": -0.1, "C10": -0.11, "C12": -0.39, "C14": -0.09, "C16": -0.23}, "work_function_eV": {"clean": 5.33, "with_it": 4.12}, "d_band_centre_of_the_bonded_atoms_when_clean_eV": -1.46, "moment_of_the_cell_μB": {"clean": 41.45, "with_it": 40.63}, "largest_move_of_a_slab_atom_Å": 0.11, "wavenumbers_cm-1": "44 52 70 102 117 146 154 185 268 276 291 343 374 397 456 537 559 566 698 765 775 786 803 807 813 856 866 876 933 970 984 998 1008 1035 1036 1106 1143 1159 1241 1318 1320 1321 1360 1396 1410 2556 2613 2995 3009 3112 3121 3131 3144 3151", "poses_and_their_eV_above_it_on_the_structures_mesh": [["Ni to 3 Ni; C to 2 Ni (×2); C to 1 Ni", 0.0], ["Ni to 3 Ni; C to 3 Ni (×2); C to 1 Ni (×4)", 0.26], ["Ni to 3 Ni; C to 2 Ni (×2); C to 1 Ni (×4)", 0.32], ["Ni to 3 Ni; C to 3 Ni; C to 1 Ni (×3); C to 2 Ni (×2)", 0.36]], "structure_Å": "Ni1 0.00 0.00 2.00; C2 1.34 -1.19 3.13; H3 2.29 -1.57 2.77; C4 1.12 0.05 3.78; H5 1.87 0.81 4.00; C6 -0.28 0.15 4.08; H7 -0.77 0.99 4.56; C8 -0.92 -1.05 3.64; H9 -1.98 -1.28 3.72; C10 0.08 -1.88 3.05; H11 -0.08 -2.87 2.62; C12 -0.77 1.77 1.57; H13 0.10 2.44 1.88; C14 -2.01 2.38 2.02; H15 -1.96 3.30 2.62; C16 -3.31 1.79 1.79; H17 -4.15 2.26 2.31; H18 -3.34 0.66 1.89; Ni(s) 0.12 -1.53 0.03; Ni(s) -1.08 0.61 -0.01; Ni(s) 1.40 0.60 0.04; Ni(s) 0.15 2.78 0.04; Ni(s) -2.37 2.79 0.10; Ni(s) -3.61 0.61 0.05"}, "run_times": ["a search for a fragment's poses with the learned potential PET-MAD (82 atoms): 1,042 s on 16 vCPUs (AMD EPYC).", "relaxations with a learned potential, and not DFT (82 atoms): 30 s on one shared H100.", "rev-vdW-DF2 relaxation of a slab, 6 runs (64 to 82 atoms): 78 to 617 s each on 16 vCPUs (AMD EPYC, Intel Xeon).", "rev-vdW-DF2 single point on a slab, with a search for lower electronic states, 3 runs (64 to 82 atoms): 123 to 412 s each on 16 vCPUs (AMD EPYC, Intel Xeon).", "r²SCAN+rVV10 single point on a slab, with a search for lower electronic states, 2 runs (64 to 82 atoms): 859 to 1,301 s each on 16 vCPUs (AMD EPYC, Intel Xeon).", "optB88-vdW single point on a slab, with a search for lower electronic states, 2 runs (64 to 82 atoms): 270 to 463 s each on 16 vCPUs (AMD EPYC, Intel Xeon).", "RPBE single point on a slab, with a search for lower electronic states, 2 runs (64 to 82 atoms): 187 to 552 s each on 16 vCPUs (Intel Xeon).", "rev-vdW-DF2 force constants of an adsorbate by finite differences in the DFT code, 3 runs (82 atoms): 1,144 to 1,893 s each on 16 vCPUs (AMD EPYC, Intel Xeon)."]}